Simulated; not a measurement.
{"formula": "Mg6SnO8", "space_group": "Fm-3m", "property": "point defect", "of": {"defect": "F on O's site", "site": ["O", "24e", 0.2391, 0, 0]}, "method": {"name": "HSE06 supercell at one k-point, with the atoms held where r²SCAN left them after a search in PBEsol, and corrected for its size", "program": "VASP 6.6.1, with our DFT code for the band gap and the permittivities, and pydefect 0.10.1 for the correction"}, "notes": ["VASP then ran HSE06 on three of the defect's structures and on the perfect cell, with the atoms held. Those are the states that were stable in r²SCAN or might become so, and the hybrid hasn't tested any other charge. The valence-band top is the perfect cell's highest level, moved by r²SCAN's step from its k-point to the true top, and the gap of 5.6 eV is HSE06's by our DFT code. These values leave out spin–orbit coupling, which hardly changes the ground state's gap.", "Only the nearest neighbours are listed, so longer bonds may be left out.", "The remaining notes are on the crystal's structure and ground state.", "The gap in r²SCAN is typically 20 to 30% too narrow, by our tests."], "caution": "Some of these results are doubtful; see the notes after them.", "values": {"host_band_gap_eV": 5.57, "stable_charges": null, "transition_levels": [{"charges": "+1/-1", "above_valence_band_eV": null, "below_conduction_band_eV": null}]}, "structure": {"cell": {"a": 8.537}, "sites": [["Mg", "24d", 0, 0.25, 0.25], ["Sn", "4a", 0, 0, 0], ["O", "8c", 0.25, 0.25, 0.25], ["O", "24e", 0.2391, 0, 0]], "relaxed_in": "r²SCAN", "starting_structure": "a guess, made by putting other elements into a known structure and scaling its cell"}, "ground_state": {"method": "r²SCAN", "program": "our DFT code", "energy_above_hull_meV_per_atom": 64, "magnetic_order": "none"}, "notes_on_the_results": {"notes": ["The perfect crystal gains by a distortion that a defect or a carrier set off in another calculation, so it is probably unstable at 0 K, and these numbers are for the undistorted form.", "Charges from +1 to −1 were calculated, in a supercell of 90 atoms whose images lie 10.5 Å apart. There, at one mean-value k-point, away from Γ, VASP relaxed ten defect structures with PBEsol, and then, with r²SCAN, the best at each charge that the defect held. A relaxation stops, often at its first step in the second functional, once it is predicted to gain under 4 meV more in the first or 8 meV in the second, and that gain is counted. One that runs out of steps may have up to 50 meV left. The size correction (after Kumagai and Oba) uses a static permittivity of 9.7. Of two sites it is on the one that is lowest at a charge of +1, by 0.14 eV in PBEsol. Its other charges were started only there, and on another site its levels may differ.", "As the Fermi level rises through the gap, the defect's charge seems to go from +1 to −1. (+1/−1) isn't settled: at a charge of 0, the study in r²SCAN, with self-interaction taken out, traps its electron, and the hybrid binds it less than that study does, and by under 0.6 eV if at all, on a structure from that study. Whatever that state's energy, the charges +1 and −1 cross 5.01 eV above the valence-band top and 0.56 eV below the conduction-band bottom, so the donor level is at least that deep. The charge of −1 may not be stable at all, since the state at a charge of 0 may lie lower.", "Counting from the valence-band top, the study from r²SCAN's energies, in the same gap, has (+1/0) at 4.26 eV. That study's energy at a charge of 0 isn't plain r²SCAN's, whose self-interaction tends to spread a carrier. The trapped electron's energy is taken from its orbital, as calculated in the same structure without that carrier. Not all of that study's levels are settled.", "At a charge of +1, it has 1 Sn at 2.20 Å and 4 Mg at 2.25 Å, where O had 1 Sn at 2.04 Å and 4 Mg at 2.14 Å. At a charge of −1, it has 4 Mg at 2.25 to 2.36 Å and 4 O at 2.61 to 2.68 Å, where O had 1 Sn at 2.04 Å and 4 Mg at 2.14 Å (of which 1 Sn is now 2.74 Å away), and lies 0.9 Å off the site.", "With self-interaction taken out, the study in r²SCAN traps an electron 1.31 eV from the conduction-band bottom, at a charge of 0. Methods can differ by half an eV or more on such a carrier, even on one structure.", "These further numbers aren't settled. A state at a charge of 0 isn't counted, since a carrier is bound less than in r²SCAN with its self-interaction taken out. If it is counted, then by HSE06's own states, at +1, 0 and −1, the metastable (+1/0) lies 0.37 eV below the conduction-band bottom.", "No starting structure put a second electron into the first one's distortion, so a state with two may lie lower than any here, which would deepen its level or add one.", "HSE06 often makes so wide a gap too narrow, by a few tenths of an eV or, in the widest, by over 2 eV, so levels may lie further from one edge or both than is given, and one just inside the true gap may be missed."], "on_the_method": {"known_error": "Twenty donors' levels were 0.13 eV from measured ones on average, but the eight deeper than 0.1 eV were 0.3 off and the worst 1.2."}}, "run_times": {"this_property": ["Our DFT code, HSE06 single point with band energies (15 atoms, 3×3×3 k-mesh, bands at 1 k-point): 12 s on 16 vCPUs (AMD EPYC).", "Our DFT code, r²SCAN single point with band energies (15 atoms, 5×5×5 k-mesh, bands at 4 k-points): 4 s on 4 vCPUs (AMD EPYC).", "Our DFT code, r²SCAN DFPT Γ-point phonons, permittivity and Born charges with their ground state (15 atoms, 4×4×4 k-mesh, further k-points of its own for the field's response): 16 s on 16 vCPUs (AMD EPYC).", "pydefect, finite-size charge corrections, 15 runs: 2 to 3 s each on 4 vCPUs (AMD EPYC), summing to 32 s.", "Its runs, timed or not, include those on the perfect crystal, and the semilocal search for the defect's structures."]}}